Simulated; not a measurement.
{"formula": "ZrSiO4", "space_group": "I4_1/a", "property": "doping limits", "method": {"name": "r²SCAN supercells of the charged native defects, at one k-point, corrected for their size, and set against HSE06's band edges", "program": "VASP 6.6.1, with our DFT code for the band edges and the permittivity, and pydefect 0.10.1 for the correction", "known_error": "Where two crystals' limits differed by 0.75 eV or more, the one with the lower value had reached the higher measured carrier density in 26 of 26 p-type pairs, mostly against three oxides, and 36 of 47 n-type ones, and in wide gaps the limits can be too hopeful by 0.7 eV or more."}, "notes": ["The limits are from vacancies of Zr, Si and O; the vacancy of a whole SiO₄ ion; interstitial Zr, Si and O; the antisites O on Zr, O on Si, Zr on O and Si on O. Net charges are in brackets, with any spin. With its electrons paired, each is taken at its usual charges, or, if it has none, at growing charges of both signs, up to one that is too great for it, and beyond 4 only as far as its ions' full charges lead. Unpaired electrons are tried where one of those states has a level for them. A listed state needn't be the defect's stable one anywhere in the gap, and at a high charge may include carriers that the host traps beside it. No molecular ion was calculated as an interstitial. The supercell has 96 atoms, and its images lie 9.5 Å apart. There, at one mean-value k-point, away from Γ, VASP relaxed 92 defect structures with PBEsol, and then, with r²SCAN, each defect's best at each charge that it held. A relaxation stops, often at its first step in the second functional, once it is predicted to gain under 4 meV more in the first or 8 meV in the second, and that gain is counted. One that runs out of steps may have up to 50 meV left. The size correction (after Kumagai and Oba) uses a static permittivity of 13.6 to 15.6 by axis.", "A limit is the Fermi level at which the first of these native defects costs nothing, and says nothing of whether a dopant dissolves or is shallow.", "The remaining notes are on the crystal's structure and ground state.", "The measured crystal that matches it was made under high pressure, and may be only metastable at normal pressure.", "A real form can lie above another if it is made at high pressure or temperature. DFT can also misrank two forms, as r²SCAN puts rutile above anatase, and hcp Co above bcc.", "The gap in r²SCAN is typically 20 to 30% too narrow, by our tests."], "caution": "Some of these results are doubtful; see the notes after them.", "structure": {"origin_choice": 2, "cell": {"a": 4.739, "c": 10.534}, "sites": [["Zr", "4a", 0, 0.25, 0.125], ["Si", "4b", 0, 0.25, 0.625], ["O", "16f", 0.1569, 0.0087, 0.2977]], "relaxed_in": "r²SCAN", "starting_structure": "a measured one from the Crystallography Open Database"}, "values": {"host_band_gap_eV": 5.98, "p_type_limit_above_valence_band_eV": 1.24, "n_type_limit_below_conduction_band_eV": 0.4, "growth_for_these_limits": "the best for each doping", "are_only_lower_bounds": true}, "ground_state": {"method": "r²SCAN", "program": "our DFT code", "energy_above_hull_meV_per_atom": 69, "magnetic_order": "none"}, "notes_on_the_results": {"notes": ["Aligned by the mean electrostatic potential, HSE06's valence-band top lies 0.83 eV below r²SCAN's, and its conduction-band bottom 0.41 eV above r²SCAN's, whose gap is 4.74 eV with the supercell's settings. HSE06 can make a gap this wide too narrow, and both limits too hopeful. In our tests the limits were up to 0.7 eV too hopeful in main-group oxides and nitrides, and the gaps fell shortest in salts, while those of titanates and a tantalate were about right. The chemical potentials are bounded by the crystal's competing phases, calculated in our DFT code with r²SCAN at 0 K, and by O₂ at 1000 K and 1 bar, with free energies from CODATA and the NIST-JANAF tables. Any lower form of its own formula is ignored. These energies put the crystal 28 meV per atom above its competing phases of other formulas, which is within the functional's error, so it is taken as level with them, which narrows the chemical potentials' range or fixes them.", "p-type limit: 1.24 eV, counted from the valence-band top into the gap. With the Fermi level there, the O vacancy (2+) costs nothing. This is with chemical potentials, counted from the elements at 0 K, of −9.03 eV for Zr, −6.86 eV for Si and −1.10 eV for O, in equilibrium with O₂ gas at 1000 K and 1 bar, solid SiO₂ from the Materials Project and solid ZrO₂ from the Materials Project.", "In that growth, with the Fermi level at the valence-band top, the formation energies, in the order in which the donors would pin it, are −2.49 eV for the O vacancy (2+), −4.54 eV for the SiO₄ vacancy (4+), −4.23 eV for Si on O (6+), −2.81 eV for interstitial Si (4+), −1.71 eV for interstitial Zr (4+), −2.33 eV for Zr on O (6+), −1.86 eV for interstitial Zr (5+, spin 1/2), −2.34 eV for Zr on O (7+, spin 1/2), −0.64 eV for the SiO₄ vacancy (3+, spin 1/2), −0.95 eV for Si on O (5+, spin 1/2), −0.09 eV for Zr on O (5+, spin 1/2), 1.51 eV for Si on O (4+), 1.61 eV for interstitial Si (3+, spin 1/2), 4.30 eV for Zr on O (4+), 1.55 eV for the O vacancy (+, spin 1/2), 5.31 eV for O on Si (3+, spin 1/2), 5.38 eV for Si on O (3+, spin 1/2), 7.47 eV for O on Zr (4+, spin 2), 6.93 eV for Zr on O (3+, spin 1/2), 7.69 eV for O on Zr (3+, spin 5/2), 5.94 eV for O on Si (2+, spin 1), 8.27 eV for O on Zr (2+, spin 1), 8.31 eV for Si on O (2+), 10.44 eV for Zr on O (2+), 7.10 eV for O on Si (+, spin 1/2), 9.12 eV for O on Zr (+, spin 1/2), 12.29 eV for Si on O (+, spin 1/2) and 14.98 eV for Zr on O (+, spin 1/2). Around the O vacancy (2+), its nearest Si (at first 1.65 Å away) moves about 0.85 Å outwards.", "n-type limit: 0.40 eV, counted from the conduction-band bottom into the gap. With the Fermi level there, the Si vacancy (4−) costs nothing. This is with chemical potentials, counted from the elements at 0 K, of −2.16 eV for Zr, 0.00 eV for Si and −4.53 eV for O, in equilibrium with elemental Si, solid SiO₂ from the Materials Project and solid ZrO₂ from the Materials Project.", "In that growth, with the Fermi level at the conduction-band bottom, the formation energies, in the order in which the acceptors would pin it, are −1.59 eV for the Si vacancy (4−), −1.24 eV for the Zr vacancy (4−), 1.38 eV for O on Si (6−), 1.85 eV for O on Zr (6−), 1.83 eV for interstitial O (3−, spin 1/2), 3.39 eV for O on Si (5−, spin 1/2), 2.19 eV for the Si vacancy (3−, spin 1/2), 1.52 eV for interstitial O (2−), 4.27 eV for O on Zr (5−, spin 1/2), 3.61 eV for the Zr vacancy (3−, spin 1/2), 4.96 eV for O on Si (4−), 6.29 eV for O on Zr (4−), 4.50 eV for Si on O (2−), 7.74 eV for O on Si (3−, spin 1/2), 8.96 eV for O on Zr (3−, spin 1/2), 9.86 eV for Zr on O (3−, spin 1/2), 9.40 eV for Zr on O (2−), 5.03 eV for interstitial O (−, spin 1/2), 10.76 eV for O on Si (2−), 5.51 eV for Si on O (−, spin 1/2), 11.93 eV for O on Zr (2−), 9.53 eV for Zr on O (−, spin 1/2), 14.31 eV for O on Si (−, spin 1/2) and 16.16 eV for O on Zr (−, spin 1/2). Where a defect costs more at a greater charge, by these energies it never takes that charge with the Fermi level in the gap. For a lower form of O on Si (6−) there is only a rough estimate from PBEsol, by which it would pin the Fermi level later. Around the Si vacancy (4−), its 4 nearest O (at first 1.65 Å away) move about 0.25 Å outwards.", "O on Zr (5+) and O on Si (4+) are left out, since each doesn't hold that charge here, and takes electrons from the valence band or from distant atoms. Zr on O (4−), Si on O (4−) and Si on O (3−) are left out, since each doesn't hold that charge here, and gives electrons to the conduction band or to distant atoms. Whether a defect holds a charge was tested only in PBEsol or r²SCAN, so a state that is left out might be held with the Fermi level between r²SCAN's band edge and HSE06's. The n-type limit lies beyond r²SCAN's own band edge, so such a state could pin the Fermi level sooner. A hole or an electron in a wide orbital that is made of a band's own states is taken to move with that band's edge from r²SCAN to HSE06. The formation energies above include that change, which is 0.83 eV for the Zr vacancy (3−, spin 1/2) and 0.41 eV for interstitial O (3−, spin 1/2).", "A self-trapped electron in the perfect crystal, which isn't counted here, costs nothing with the Fermi level 0.70 eV below the conduction-band bottom, so by this method it pins the Fermi level there first.", "The remaining notes are on the crystal's structure and ground state.", "The crystal lies 69 meV per atom above another structure of this formula, a measured one (COD 9005518) in space group I4_1/amd."]}, "run_times": {"this_property": ["Our DFT code, r²SCAN single point (12 atoms, 75 k-points): 5 s on 4 vCPUs (AMD EPYC).", "Our DFT code, HSE06 single point with band energies (12 atoms, 4×4×4 k-mesh, bands at 2 k-points): 21 s on 16 vCPUs (AMD EPYC).", "Our DFT code, r²SCAN single point with band energies (12 atoms, 147 k-points, bands at 4 k-points): 6 s on 4 vCPUs (AMD EPYC).", "Our DFT code, r²SCAN DFPT Γ-point phonons, permittivity and Born charges with their ground state (12 atoms, 75 k-points, further k-points of its own for the field's response): 12 s on 16 vCPUs (AMD EPYC).", "pydefect, finite-size charge corrections, 152 runs: 2 to 4 s each on 4 vCPUs, summing to 6.7 min.", "Its runs, timed or not, include those on the perfect crystal, and any on an element, but not those behind its hull of competing phases."]}}